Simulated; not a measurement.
{"material": "amorphous SiO₂/largely crystalline HfO₂ with an oxide layer of 75% Nb and 25% Ge", "family": "dipole layers between amorphous silica and largely crystalline hafnia", "design": {"dopant": "Ge", "codopant": "Nb", "share": 75}, "added_cations_1e14_per_cm2": {"Ge": 1.81, "Nb": 5.44}, "method": "Learned potentials made this structure. NEP89 quenched the two films, and PET-MAD relaxed them, and then, with every mass set to 25 u, melted the middle of the stack at 5000 K, held it at 3200 K for 4.5 ps, cooled it to 1400 K in 9 ps and then to 100 K, and relaxed it. r²SCAN at 500 eV (PAW, Γ point, dipole correction) then relaxed it for up to 12 steps, towards 0.12 eV/Å. Atoms tagged 0 stayed where the potentials put them, and those tagged 2 moved as one body. The undoped stacks' and crystalline oxides' values were calculated beforehand in the DFT code, with the same PAW files. A threshold shift is the vacuum step of a blank, which is the same stack with a layer of HfO₂, less this stack's.", "check_against_measurements": "This method missed its check: for six elements, differences between mean shifts were 0.32 V off, where 0.25 was allowed and predicting no change gives 0.44. That supports a large change's direction, and not its size. The other quantities are unchecked. No measured shift was compared for Ge. No measured shift was compared for Nb.", "limits": "There is no silicon channel, gate metal or fixed charge, and the layer was put at the interface by hand. The potentials have no explicit long-range electrostatics. PET-MAD's energies favour large dipoles more than r²SCAN's do, so it probably exaggerates differences between layers. The slab's free faces can set its gap. The melt's height is fixed by an assumed volume for each oxide, which the added thickness mostly repeats.", "note": "This is one small glass. Its step scatters from glass to glass by 0.6 to 1.2 V, depending on the layer, so only the mean of many is a prediction. A state's shares are as the DFT code divides it among the atoms, and another division would give other shares.", "zero_of_the_shifts": "The blank only adds HfO₂ to HfO₂, which should shift nothing, yet its vacuum step lies 0.26 ± 0.05 V from that of the stack with no layer, for an unknown cause. So the zero of these shifts is unsure by about that much, and those from the blank were mostly more negative than the measured ones. This layer's mean shift is negative from the blank and positive from the stack with no layer, so the calculation doesn't show which way it moves a threshold.", "threshold_shift_of_all_cells_V": {"mean": -0.16, "standard_error": 0.061, "cells": 126, "mean_from_the_stack_with_no_layer": 0.1}, "r2SCAN": {"vacuum_step_hafnia_less_silica_eV": -0.977, "slab_gap_eV": 2.976, "highest_filled_state_shares": {"O": 0.95, "Si": 0.0, "Hf": 0.05, "Nb": 0.0, "Ge": 0.0}, "lowest_empty_state_shares": {"O": 0.3, "Si": 0.01, "Hf": 0.02, "Nb": 0.67, "Ge": 0.0}, "threshold_shift_V": -0.885, "largest_force_left_eV_per_angstrom": 0.097, "dopants": {"Ge": {"effective_coordination_number": 3.92, "oxygen_bond_angstrom": 1.738, "share_of_its_oxygens_on_Si": 0.12, "share_of_its_oxygens_on_Hf": 0.38}, "Nb": {"effective_coordination_number": 5.01, "oxygen_bond_angstrom": 1.935, "share_of_its_oxygens_on_Si": 0.28, "share_of_its_oxygens_on_Hf": 0.44}}, "Si_O_Si_bridges": 43, "oxygens_on_one_Si": 10, "O_O_bonds": 0}, "structure_from_the_learned_potentials": {"cell_angstrom": [10.5, 10.5, 30.0], "elements": "O O O O Si O Si O O O O O Si O O Si Si Si O Si Si O O O Si O Si O O Si O O O Si O O O O O Si Si O O Si O O O O O Si Si O O O O O O Si Si O Si O O O Si Si O O Si O O Si O Hf Hf O O O O O O O O O O O O Hf O O Hf Hf O O O Hf Hf O O Hf O Hf Hf O Hf Hf Hf Hf O O Hf O Hf O O O O O O O O O O Hf O O O O Hf Hf Hf Hf O O O O Hf O Hf O O Hf O O Nb O O Nb O O O Nb O O O O O Nb Nb Ge Nb O O O O O Ge O O O O", "tags": "010011110010000101000110111100010010000011101100100010111111000110101101212112222211122112221222111211121121112222121111211121222112122222212111111111111111111111111111111", "positions_angstrom": [[7.958, 3.794, 7.854], [6.13, 8.508, 10.261], [5.118, 6.359, 5.554], [9.864, 5.05, 6.303], [2.832, 9.845, 9.696], [0.73, 2.954, 9.946], [3.412, 4.542, 11.024], [4.473, 8.102, 12.413], [9.252, 0.925, 8.005], [0.346, 1.408, 5.872], [5.846, 3.814, 16.973], [6.62, 9.999, 7.868], [1.799, 3.466, 8.816], [5.679, 4.941, 7.642], [5.818, 0.955, 5.695], [1.185, 6.578, 11.492], [1.825, 1.175, 6.55], [5.878, 8.68, 11.866], [1.164, 7.209, 6.761], [4.845, 2.131, 6.245], [5.746, 4.946, 6.01], [6.561, 3.624, 9.877], [6.412, 2.365, 12.028], [1.703, 10.051, 6.555], [0.887, 1.488, 10.665], [6.854, 7.739, 12.748], [8.878, 5.826, 12.019], [6.341, 6.39, 15.315], [5.318, 7.782, 7.883], [0.31, 5.913, 7.335], [3.46, 8.271, 6.209], [1.818, 7.38, 12.762], [8.858, 8.914, 9.034], [5.643, 9.071, 8.817], [2.644, 9.12, 11.092], [2.117, 8.838, 8.634], [7.311, 4.863, 5.545], [4.976, 3.59, 5.493], [1.847, 2.175, 7.838], [2.095, 8.552, 7.035], [9.524, 7.522, 9.639], [8.848, 0.64, 15.865], [7.708, 0.64, 10.264], [9.296, 1.217, 6.376], [10.499, 5.474, 11.894], [3.221, 3.764, 9.594], [4.357, 10.012, 9.135], [9.771, 6.56, 8.36], [8.547, 6.812, 10.758], [6.4, 3.652, 8.326], [5.002, 7.804, 6.283], [8.697, 2.614, 5.799], [0.436, 7.601, 10.463], [8.28, 0.032, 5.826], [10.242, 0.385, 10.327], [6.15, 10.258, 12.185], [4.976, 4.683, 11.509], [8.969, 0.068, 9.364], [7.191, 0.946, 11.793], [0.21, 10.072, 14.156], [6.719, 10.214, 6.23], [3.318, 1.574, 5.972], [5.481, 2.404, 7.755], [0.901, 1.854, 12.249], [6.937, 2.635, 17.055], [8.514, 4.124, 6.357], [2.243, 0.819, 10.032], [6.064, 8.851, 5.606], [6.406, 3.878, 11.43], [8.87, 6.418, 13.577], [1.253, 4.799, 8.067], [2.929, 8.574, 12.563], [6.237, 2.411, 22.683], [8.723, 9.378, 20.319], [7.702, 2.408, 24.076], [10.112, 7.715, 20.814], [9.985, 5.918, 18.948], [0.984, 5.911, 22.686], [0.984, 9.416, 22.683], [0.987, 2.414, 22.693], [8.96, 9.424, 22.485], [3.748, 7.665, 24.442], [4.42, 7.492, 17.26], [2.743, 3.782, 12.285], [7.627, 4.3, 20.494], [6.554, 4.157, 24.505], [3.711, 9.425, 22.486], [0.823, 7.621, 18.905], [4.827, 2.4, 19.072], [3.746, 4.163, 24.452], [5.124, 7.659, 22.976], [7.706, 5.908, 24.074], [8.499, 1.056, 12.777], [1.309, 7.664, 24.495], [8.962, 2.412, 22.494], [5.118, 0.661, 22.975], [0.833, 4.133, 19.196], [2.209, 7.528, 20.398], [10.145, 0.736, 20.734], [10.368, 0.664, 22.978], [7.591, 0.712, 20.559], [5.997, 4.152, 19.292], [3.494, 9.276, 20.353], [6.559, 7.659, 24.501], [3.468, 5.935, 20.371], [1.894, 0.2, 15.081], [7.706, 9.413, 24.072], [3.346, 2.379, 20.431], [2.363, 0.557, 20.593], [4.874, 0.559, 20.861], [2.456, 5.911, 24.072], [6.234, 9.41, 22.686], [2.455, 2.412, 24.08], [8.994, 4.163, 24.449], [0.785, 0.922, 16.868], [1.302, 0.661, 24.504], [0.649, 4.002, 17.003], [7.599, 7.756, 20.296], [1.973, 5.72, 18.51], [10.139, 3.997, 20.839], [8.993, 0.661, 24.45], [2.085, 9.34, 18.771], [4.852, 4.199, 20.931], [8.764, 2.443, 20.371], [6.551, 0.661, 24.501], [1.931, 2.385, 18.951], [3.744, 0.664, 24.448], [1.306, 4.165, 24.507], [10.371, 7.664, 22.973], [6.066, 0.763, 19.224], [8.643, 6.122, 20.399], [10.37, 4.161, 22.981], [4.473, 5.361, 18.731], [8.961, 5.914, 22.489], [8.998, 7.665, 24.442], [3.714, 5.909, 22.489], [2.455, 9.416, 24.07], [3.711, 2.416, 22.494], [5.118, 4.158, 22.98], [8.328, 8.051, 16.269], [6.235, 5.907, 22.69], [0.95, 0.531, 19.08], [4.689, 7.634, 20.84], [9.916, 2.394, 18.657], [5.397, 5.886, 16.98], [7.85, 9.452, 14.328], [7.527, 9.835, 18.441], [1.547, 3.148, 13.592], [6.822, 5.827, 18.196], [2.594, 2.029, 14.576], [7.711, 4.684, 12.009], [7.614, 7.476, 14.475], [6.392, 1.124, 16.913], [1.158, 7.227, 16.678], [4.753, 9.771, 18.685], [2.492, 5.872, 10.819], [8.307, 3.087, 16.359], [1.799, 5.543, 16.367], [10.106, 2.412, 16.535], [9.122, 0.16, 14.123], [7.616, 9.771, 16.586], [5.895, 9.252, 16.006], [10.465, 2.512, 14.718], [3.608, 5.294, 16.178], [7.304, 2.537, 18.717], [2.83, 9.643, 13.726], [4.461, 9.199, 17.042], [2.316, 4.219, 20.62], [10.082, 9.346, 18.805], [1.397, 4.804, 14.588], [3.179, 10.077, 16.393]]}, "structure_after_r2SCAN": {"cell_angstrom": [10.5, 10.5, 30.0], "elements": "O O O O Si O Si O O O O O Si O O Si Si Si O Si Si O O O Si O Si O O Si O O O Si O O O O O Si Si O O Si O O O O O Si Si O O O O O O Si Si O Si O O O Si Si O O Si O O Si O Hf Hf O O O O O O O O O O O O Hf O O Hf Hf O O O Hf Hf O O Hf O Hf Hf O Hf Hf Hf Hf O O Hf O Hf O O O O O O O O O O Hf O O O O Hf Hf Hf Hf O O O O Hf O Hf O O Hf O O Nb O O Nb O O O Nb O O O O O Nb Nb Ge Nb O O O O O Ge O O O O", "tags": "010011110010000101000110111100010010000011101100100010111111000110101101212112222211122112221222111211121121112222121111211121222112122222212111111111111111111111111111111", "positions_angstrom": [[7.958, 3.794, 7.854], [6.127, 8.467, 10.24], [5.118, 6.359, 5.554], [9.864, 5.05, 6.303], [2.834, 9.842, 9.692], [0.725, 2.938, 9.938], [3.407, 4.486, 11.045], [4.424, 8.028, 12.355], [9.252, 0.925, 8.005], [0.346, 1.408, 5.872], [5.646, 3.449, 16.836], [6.62, 9.999, 7.868], [1.799, 3.466, 8.816], [5.679, 4.941, 7.642], [5.818, 0.955, 5.695], [1.176, 6.535, 11.462], [1.825, 1.175, 6.55], [5.849, 8.582, 11.846], [1.164, 7.209, 6.761], [4.845, 2.131, 6.245], [5.746, 4.946, 6.01], [6.534, 3.54, 9.87], [6.419, 2.282, 12.036], [1.703, 10.051, 6.555], [0.886, 1.46, 10.627], [6.772, 7.55, 12.686], [8.877, 5.75, 11.957], [6.216, 6.048, 15.182], [5.318, 7.782, 7.883], [0.31, 5.913, 7.335], [3.46, 8.271, 6.209], [1.787, 7.341, 12.737], [8.858, 8.914, 9.034], [5.643, 9.071, 8.817], [2.61, 9.122, 11.078], [2.117, 8.838, 8.634], [7.311, 4.863, 5.545], [4.976, 3.59, 5.493], [1.847, 2.175, 7.838], [2.095, 8.552, 7.035], [9.521, 7.518, 9.637], [8.751, 0.354, 15.812], [7.695, 0.592, 10.262], [9.296, 1.217, 6.376], [10.494, 5.422, 11.813], [3.218, 3.737, 9.598], [4.357, 10.012, 9.135], [9.771, 6.56, 8.36], [8.543, 6.786, 10.736], [6.4, 3.652, 8.326], [5.002, 7.804, 6.283], [8.697, 2.614, 5.799], [0.438, 7.582, 10.447], [8.28, 0.032, 5.826], [10.244, 0.36, 10.295], [6.13, 10.155, 12.181], [4.974, 4.597, 11.528], [8.959, 0.057, 9.355], [7.168, 0.848, 11.798], [0.176, 9.837, 14.085], [6.719, 10.214, 6.23], [3.318, 1.574, 5.972], [5.481, 2.404, 7.755], [0.895, 1.746, 12.219], [6.762, 2.294, 16.914], [8.514, 4.124, 6.357], [2.251, 0.82, 9.998], [6.064, 8.851, 5.606], [6.398, 3.789, 11.424], [8.847, 6.272, 13.53], [1.253, 4.799, 8.067], [2.897, 8.532, 12.53], [5.978, 2.022, 22.553], [8.492, 9.003, 20.192], [7.442, 2.019, 23.945], [9.864, 7.337, 20.686], [9.793, 5.538, 18.836], [0.724, 5.522, 22.556], [0.725, 9.027, 22.552], [0.727, 2.025, 22.562], [8.7, 9.035, 22.355], [3.489, 7.276, 24.312], [4.245, 7.142, 16.99], [2.722, 3.71, 12.287], [7.387, 3.923, 20.354], [6.295, 3.768, 24.375], [3.452, 9.036, 22.356], [0.604, 7.277, 18.807], [4.609, 2.023, 18.93], [3.487, 3.774, 24.322], [4.865, 7.27, 22.846], [7.447, 5.519, 23.944], [8.466, 0.881, 12.792], [1.05, 7.275, 24.364], [8.703, 2.023, 22.363], [4.859, 0.272, 22.845], [0.623, 3.774, 19.11], [1.987, 7.167, 20.296], [9.903, 0.368, 20.603], [10.109, 0.275, 22.847], [7.348, 0.342, 20.436], [5.767, 3.782, 19.154], [3.283, 8.904, 20.219], [6.3, 7.27, 24.371], [3.246, 5.571, 20.241], [1.8, 0.089, 15.034], [7.447, 9.024, 23.941], [3.128, 2.014, 20.304], [2.14, 0.188, 20.474], [4.643, 0.171, 20.713], [2.197, 5.522, 23.941], [5.974, 9.022, 22.556], [2.196, 2.023, 23.95], [8.734, 3.774, 24.319], [0.643, 0.613, 16.806], [1.043, 0.272, 24.374], [0.473, 3.698, 16.921], [7.375, 7.381, 20.13], [1.801, 5.356, 18.444], [9.892, 3.615, 20.715], [8.734, 0.272, 24.32], [1.886, 8.974, 18.655], [4.611, 3.804, 20.784], [8.531, 2.063, 20.246], [6.292, 0.272, 24.37], [1.717, 2.029, 18.848], [3.485, 0.275, 24.318], [1.046, 3.776, 24.376], [10.112, 7.275, 22.843], [5.84, 0.39, 19.092], [8.414, 5.741, 20.256], [10.111, 3.772, 22.85], [4.322, 5.078, 18.615], [8.702, 5.525, 22.359], [8.739, 7.276, 24.312], [3.454, 5.52, 22.359], [2.196, 9.027, 23.94], [3.452, 2.027, 22.364], [4.859, 3.769, 22.85], [8.143, 7.751, 16.192], [5.976, 5.518, 22.56], [0.746, 0.161, 18.972], [4.463, 7.256, 20.708], [9.703, 2.044, 18.533], [5.247, 5.525, 16.822], [7.8, 9.193, 14.254], [7.339, 9.501, 18.295], [1.548, 2.983, 13.574], [6.662, 5.441, 18.039], [2.619, 1.895, 14.559], [7.73, 4.592, 11.932], [7.491, 7.2, 14.416], [6.226, 0.787, 16.72], [0.979, 6.92, 16.648], [4.589, 9.361, 18.532], [2.505, 5.831, 10.828], [8.142, 2.775, 16.242], [1.643, 5.246, 16.349], [9.944, 2.103, 16.463], [9.075, -0.108, 14.077], [7.435, 9.509, 16.448], [5.732, 8.952, 15.816], [10.491, 2.171, 14.684], [3.438, 4.894, 16.119], [7.093, 2.161, 18.572], [2.823, 9.605, 13.684], [4.301, 8.853, 16.863], [2.088, 3.848, 20.527], [9.876, 8.988, 18.693], [1.204, 4.591, 14.55], [3.012, 9.799, 16.328]]}, "run_times": ["melt and quench of 2 cells with the learned potential PET-MAD, 64 runs (171 atoms): 3,231 to 6,951 s each on 4 vCPUs (AMD EPYC).", "r²SCAN relaxation, 127 runs (171 atoms): 97 to 907 s each on 16 vCPUs (AMD EPYC, Intel Xeon).", "HSE06 single point, 4 runs (171 atoms): 388 to 1,281 s each on 16 vCPUs (AMD EPYC, Intel Xeon)."]}